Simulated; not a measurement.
{"formula": "Mg2InTaN4", "space_group": "I-42m", "property": "band gap under pressure", "method": {"name": "r²SCAN, from cells of slightly less and more volume with the shape and atoms relaxed, at 0 K", "program": "dft", "known_error": "In our tests of r²SCAN on nine mostly stiff crystals without moments, the gap's dE/d ln V was on average 1.0 eV from the measured one and its dE/dP 7 meV per GPa, though a soft crystal's error per GPa can be many times that."}, "notes": ["The slopes leave out spin–orbit coupling, which can change them.", "The remaining notes are on the crystal's structure and ground state.", "The gap in r²SCAN is typically 20 to 30% too narrow, by our tests."], "structure": {"cell": {"a": 4.803, "c": 9.515}, "sites": [["Mg", "4d", 0, 0.5, 0.25], ["In", "2a", 0, 0, 0], ["Ta", "2b", 0, 0, 0.5], ["N", "8i", 0.2306, 0.2306, 0.3781]], "relaxed_in": "r²SCAN", "starting_structure": "a calculated one from the Alexandria database"}, "values": {"gap_slope_with_pressure_meV_per_GPa": 40.7, "gap_slope_with_log_volume_eV": -5.68, "least_direct_gap_slope_with_log_volume_eV": -4.21, "hydrostatic_bulk_modulus_GPa": 140}, "ground_state": {"method": "r²SCAN", "program": "dft", "energy_above_hull_meV_per_atom": 66, "band_gap_eV": 2.43, "band_gap_with_spin_orbit_eV": 2.44, "magnetic_order": "none"}, "notes_on_the_results": {"notes": ["With 2% less and more volume (steps of 0.02 in ln V), and the shape and atoms relaxed, the pressure changes by +2.91 and −2.67 GPa, which is a bulk modulus of 140 GPa. Each 1% of volume changes a by 0.30% and c by 0.41%.", "The r²SCAN gap changes by +114 meV when squeezed and by −113 meV when stretched, so dE/d ln V is −5.68 eV and dE/dP is 40.7 meV per GPa.", "The least direct gap changes by +84 meV when squeezed and by −85 meV when stretched, so its dE/d ln V is −4.21 eV and its dE/dP is 30.1 meV per GPa."]}, "run_times": {"this_property": ["r²SCAN relaxation in a fixed cell, 5 runs (8 atoms, 400 k-points): from 7 s (1 step) to 15 s (4 steps) on 4 vCPUs, summing to 54 s.", "r²SCAN single point with band energies, 3 runs (8 atoms, 75 k-points): from 4 s (bands at 30 k-points) to 5 s (bands at 41 k-points) on 4 vCPUs (AMD EPYC), summing to 14 s.", "Together these used 4.5 vCPU-minutes."]}}